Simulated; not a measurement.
{"formula": "MgGa2Se4", "space_group": "R-3m", "property": "phonon spectrum", "method": {"name": "harmonic phonons by finite displacements in r²SCAN+rVV10", "program": "The DFT code for the forces and phonopy 4.13 for the interpolation, with our own scripts for the force constants and sums", "known_error": "In our tests of r²SCAN on insulators without moments, the highest optical frequency at Γ, without any longitudinal shift, was typically 1.3% from the measured one (91 crystals) and the entropy at 298 K 1.2% (62), with nine in ten within about 6 and 4%, but one soft polar mode was 30% too low."}, "notes": ["The force constants are from frozen waves at 4 distinct wavevectors, on a superlattice that is at least 7 Å across.", "The LO–TO splitting is from Born charges and ε∞ found by perturbation theory with r²SCAN.", "The optical frequencies at Γ are without the shift of the longitudinal modes.", "The sums over the modes are given whether or not the crystal survives to each temperature, and leave out anharmonicity and thermal expansion.", "An instability between the calculated wavevectors could be missed, as could a weak one to a uniform strain.", "The Debye temperature is that of a Debye spectrum with the same mean frequency, and can lie far from the usual one, which rests on the sound waves.", "The dispersion's lines are in the reciprocal axes of the conventional cell, and run from Γ up to the wave that doubles the primitive cell. A point with * is interpolated, which is least sure for the lowest branches, and can make a real mode imaginary. At ζ = 0 the longitudinal modes have their shift for that direction. On a superlattice under 10 Å across, a low mode with * can be off by half or more, as one was in our test of HfVGe.", "Wavevectors q are in the reciprocal axes of the conventional cell."], "caution": "Some of these results are doubtful; see the notes after them.", "values": {"has_imaginary_modes": false, "highest_frequency_cm-1": 338, "optical_frequencies_at_gamma_cm-1": [36, 36, 45, 45, 87, 108, 108, 173, 194, 194, 194, 194, 201, 266, 266, 300, 309, 329], "highest_longitudinal_frequency_at_gamma_cm-1": 338, "frequencies_at_zone_boundary_cm-1": {"q = (0, 0, 3/2)": [15, 15, 29, 30, 30, 46, 46, 79, 108, 108, 176, 194, 194, 194, 194, 200, 266, 266, 300, 329, 338], "q = (1/2, 0, 1/2)": [56, 78, 81, 83, 86, 93, 121, 121, 124, 161, 185, 188, 190, 197, 218, 220, 232, 271, 287, 292, 310], "q = (0, 1/2, 1)": [56, 76, 81, 83, 88, 93, 119, 124, 124, 161, 185, 188, 189, 197, 216, 222, 232, 271, 286, 293, 309]}, "dispersion_cm-1": {"(ζ, 0, 0)": {"ζ = 0": [0, 0, 0, 36, 36, 45, 46, 87, 108, 108, 173, 194, 194, 194, 201, 218, 266, 299, 300, 309, 329], "ζ = 3/8*": [52, 70, 73, 76, 77, 98, 121, 122, 126, 154, 183, 186, 188, 189, 223, 224, 238, 271, 289, 296, 310], "ζ = 3/4*": [41, 47, 59, 61, 66, 94, 105, 114, 117, 134, 177, 187, 190, 191, 217, 230, 260, 269, 297, 299, 313], "ζ = 9/8*": [24, 26, 42, 45, 52, 62, 70, 89, 111, 116, 175, 192, 193, 193, 207, 218, 267, 285, 292, 315, 323], "ζ = 3/2": [56, 76, 81, 83, 88, 93, 119, 124, 124, 161, 185, 188, 189, 197, 216, 222, 232, 271, 286, 293, 309]}, "(ζ, ζ, 0)": {"ζ = 0": [0, 0, 0, 36, 36, 45, 46, 87, 108, 108, 173, 194, 194, 194, 201, 218, 266, 299, 300, 309, 329], "ζ = 1/6*": [50, 59, 62, 78, 80, 93, 105, 109, 123, 141, 177, 184, 191, 194, 218, 228, 250, 275, 293, 298, 308], "ζ = 1/4*": [67, 69, 81, 92, 100, 116, 117, 122, 123, 155, 183, 186, 196, 198, 213, 216, 231, 281, 286, 291, 300], "ζ = 1/3*": [69, 75, 75, 93, 109, 120, 120, 140, 142, 149, 185, 185, 201, 201, 204, 204, 225, 285, 285, 290, 290], "ζ = 1/2": [56, 76, 81, 83, 88, 93, 119, 124, 124, 161, 185, 188, 189, 197, 216, 222, 232, 271, 286, 293, 309]}, "(0, 0, ζ)": {"ζ = 0": [0, 0, 0, 36, 36, 45, 45, 87, 108, 108, 174, 194, 194, 194, 194, 201, 266, 266, 300, 329, 338], "ζ = 3/8*": [5, 5, 10, 35, 35, 45, 45, 86, 108, 108, 174, 194, 194, 194, 194, 201, 266, 266, 300, 329, 338], "ζ = 3/4*": [10, 10, 19, 33, 33, 46, 46, 83, 108, 108, 175, 194, 194, 194, 194, 200, 266, 266, 300, 329, 338], "ζ = 9/8*": [14, 14, 26, 31, 31, 46, 46, 80, 108, 108, 176, 194, 194, 194, 194, 200, 266, 266, 300, 329, 338], "ζ = 3/2": [15, 15, 29, 30, 30, 46, 46, 79, 108, 108, 176, 194, 194, 194, 194, 200, 266, 266, 300, 329, 338]}}, "density_of_states": {"bin_width_cm-1": 20, "percent_of_modes": [0, 2, 5, 11, 10, 8, 8, 3, 2, 17, 6, 6, 1, 5, 10, 5, 1]}, "mean_frequency_cm-1": 168, "mean_frequency_by_element_cm-1": {"Mg": 243, "Ga": 173, "Se": 147}, "debye_temperature_of_the_mean_frequency_K": 323, "widest_gap_cm-1": 12, "branch_groups": [{"branches": 10, "range_cm-1": [0, 161], "kinetic_energy_percent": {"Se": 70, "Ga": 25}}, {"branches": 11, "range_cm-1": [173, 338], "kinetic_energy_percent": {"Se": 45, "Ga": 32, "Mg": 23}}], "zero_point_energy_meV_per_atom": 31.3, "vibrational_free_energy_meV_per_atom": {"50 K": 31, "100 K": 26, "200 K": 6, "298 K": -25, "600 K": -163, "1000 K": -405}, "vibrational_entropy_J_per_K_mol_atoms": {"50 K": 4.4, "100 K": 12.5, "200 K": 25.7, "298 K": 34.7, "600 K": 51.5, "1000 K": 64.1}, "isochoric_heat_capacity_J_per_K_mol_atoms": {"50 K": 7.8, "100 K": 15.7, "200 K": 21.7, "298 K": 23.4, "600 K": 24.5, "1000 K": 24.8}, "isochoric_specific_heat_at_298_K_J_per_g_K": 0.341, "mean_on_site_force_constant_N_per_m": {"Mg": 93, "Ga": 152, "Se": 124}, "rms_displacement_along_one_axis_at_298_K_Å": {"Mg": 0.135, "Ga": 0.114, "Se": 0.116}, "rms_displacement_along_one_axis_at_0_K_Å": {"Mg": 0.062, "Ga": 0.045, "Se": 0.045}, "rms_displacement_by_axis_at_298_K_Å": {"Mg": {"c": 0.148, "perpendicular to c": 0.128}, "Ga": {"c": 0.129, "perpendicular to c": 0.106}, "Se": {"c": 0.126, "perpendicular to c": 0.111}}}, "structure": {"cell": {"a": 3.885, "c": 38.583}, "sites": [["Mg", "3a", 0, 0, 0], ["Ga", "6c", 0, 0, 0.237], ["Se", "6c", 0, 0, 0.1243], ["Se", "6c", 0, 0, 0.2968]], "relaxed_in": "r²SCAN+rVV10", "starting_structure": "a calculated one from the Alexandria database"}, "ground_state": {"method": "r²SCAN+rVV10", "program": "dft", "energy_above_hull_meV_per_atom": 11, "magnetic_order": "none"}, "notes_on_the_results": {"notes": ["The zone's boundary is listed only where a wave doubles the cell. The softest mode there has 68% of its kinetic energy on Se and 25% on Ga, and moves the atoms mostly perpendicular to c.", "The displacements are rough, since they rest on long waves that slide layers, chains or molecules past one another.", "The remaining notes are on the crystal's structure and ground state.", "The crystal lies 11 meV per atom above another structure of this formula, one built by analogy with a form of ZnGa₂Se₄, in space group I-4.", "At its size, the gap in r²SCAN+rVV10 is typically 20 to 40% too narrow, by our tests, and can be under half the real one."]}, "run_times": {"this_property": ["r²SCAN+rVV10 single point (7 atoms, 392 k-points): 15 s on 4 vCPUs (AMD EPYC).", "r²SCAN+rVV10 single point, 28 runs: from 14 s (7 atoms, 392 k-points) to 42 s (14 atoms, 196 k-points) on 16 vCPUs, summing to 13 min.", "r²SCAN DFPT permittivity and Born charges with their ground state (7 atoms, 256 k-points, 800-point k-mesh for the density and further k-points of its own for the field's response): 41 s on 16 vCPUs (AMD EPYC).", "phonopy, phonon spectrum and thermal properties from given force constants (7 atoms): 2 s on 4 vCPUs (AMD EPYC).", "phonopy, phonon density of states from given force constants (7 atoms): 1 s on 4 vCPUs (AMD EPYC).", "phonopy, phonon dispersion from given force constants (7 atoms): 1 s on 4 vCPUs (AMD EPYC).", "Together these used 3.6 vCPU-hours."]}}